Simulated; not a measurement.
{"formula": "CrNi4Cu", "space_group": "P4/mmm", "property": "a calculation that gave no result", "of": {"calculation": "the spins' linear response", "settings": {"transition": "Curie", "functional": "r2SCAN"}}, "method": {"name": "the spins' linear response, for the crystal as relaxed in r²SCAN", "program": "dft"}, "notes": ["The remaining notes are on the crystal's structure and ground state.", "r²SCAN puts the magnetic metals Cr, Fe and Co too low in energy beside many of their compounds, so one that has been made can seem unstable, most of all where that element is among its competing phases.", "r²SCAN can give a metal moments that are too large, or that the real one lacks, and can choose the wrong order."], "structure": {"cell": {"a": 2.489, "c": 10.628}, "sites": [["Cr", "1a", 0, 0, 0], ["Ni", "2g", 0, 0, 0.3336], ["Ni", "2h", 0.5, 0.5, 0.1737], ["Cu", "1d", 0.5, 0.5, 0.5]], "relaxed_in": "r²SCAN", "starting_structure": "a calculated one from the Alexandria database"}, "ground_state": {"method": "r²SCAN", "program": "dft", "energy_above_hull_meV_per_atom": 42, "magnetic_order": "ferrimagnetic"}, "notes_on_the_results": {"notes": ["The calculation in r²SCAN gave no ordering temperature. The response couldn't be completed, as happens where a moment dies on the finer mesh or the state is unstable, so there are no values."]}, "run_times": {"this_calculation": ["r²SCAN single point (12 atoms, 128 k-points, spin-polarised, light settings): 12 s on 4 vCPUs (AMD EPYC).", "r²SCAN single point with exchange couplings, stopped by an error (12 atoms, 980 k-points, spin-polarised): 9.8 min on 16 vCPUs (AMD EPYC).", "Together these used 2.6 vCPU-hours."]}}